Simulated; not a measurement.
{"formula": "CsCdAsSe3", "space_group": "P2_1/c", "property": "point defect", "of": {"defect": "Er on Cd's site"}, "method": {"name": "HSE06 supercell at one k-point, with the atoms held where r²SCAN+rVV10 left them after a search in PBEsol, and corrected for its size, with the 4f electrons of Er held in the core, as many as Er³⁺ has", "program": "VASP 6.6.1, with our DFT code for the band gap and the permittivities, and pydefect 0.10.1 for the correction", "known_error": "This sort of defect wasn't checked systematically, but donors' levels deeper than 0.1 eV were 0.3 eV from measured ones on average, and anion vacancies' 0.5 eV; any level at which the 4f shell of Er gains or loses an electron is missing, and so is any charge that needs one."}, "notes": ["Charges from +1 to −1 were calculated, in a supercell of 48 atoms whose images lie 12.5 Å apart. There, at one mean-value k-point, away from Γ, VASP relaxed eleven defect structures with PBEsol, and then, with r²SCAN+rVV10, the best at each charge that the defect held. A relaxation stops, often at its first step in the second functional, once it is predicted to gain under 4 meV more in the first or 8 meV in the second, and that gain is counted. One that runs out of steps may have up to 50 meV left. The size correction (after Kumagai and Oba) uses a static permittivity of 6.5 to 10.5 by axis.", "This Er has its usual valence at a charge of +1, so at −1 the last electrons may be trapped on the host's atoms beside it. Only the nearest neighbours are listed, so longer bonds may be left out.", "The remaining notes are on the crystal's structure and ground state.", "The gap in r²SCAN+rVV10 is typically 20 to 30% too narrow, by our tests."], "caution": "Some of these results are doubtful; see the notes after them.", "structure": {"cell": {"a": 10.377, "b": 6.886, "c": 14.674, "beta": 132.18}, "sites": [["Cs", "4e", 0.1169, 0.207, 0.1818], ["Cd", "4e", 0.4818, 0.1714, 0.1425], ["As", "4e", 0.4027, 0.6441, 0.0321], ["Se", "4e", 0.2085, 0.1148, 0.4719], ["Se", "4e", 0.2535, 0.6848, 0.3446], ["Se", "4e", 0.3387, 0.6533, 0.6341]], "relaxed_in": "r²SCAN+rVV10", "starting_structure": "a measured one from the Crystallography Open Database"}, "values": {"host_band_gap_eV": 2.83, "stable_charges": [1, -1], "transition_levels": [{"charges": "+1/-1", "above_valence_band_eV": 1.73, "below_conduction_band_eV": 1.1}]}, "ground_state": {"method": "r²SCAN+rVV10", "program": "our DFT code", "energy_above_hull_meV_per_atom": 0, "magnetic_order": "none"}, "notes_on_the_results": {"notes": ["VASP then ran HSE06 on three of the defect's structures and on the perfect cell, with the atoms held. Those are the states that were stable in r²SCAN or might become so, and the hybrid hasn't tested any other charge. The valence-band top is the perfect cell's highest level, moved by r²SCAN's step from its k-point to the true top, and the gap of 2.8 eV is HSE06's by our DFT code.", "As the Fermi level rises through the gap, the defect's charge goes from +1 to −1. (+1/−1) lies 1.73 eV above the valence-band top and 1.10 eV below the conduction-band bottom. It takes more than one electron at once (negative U), and there the charge 0 lies 0.22 eV higher.", "Counting from the valence-band top, the study from r²SCAN+rVV10's energies, in the same gap, has (+1/−1) at 1.64 eV.", "At a charge of +1, it has 5 Se at 2.71 to 2.91 Å and 1 As at 3.28 Å, where Cd had 4 Se at 2.63 to 2.73 Å and 1 As at 3.48 Å, and lies 0.6 Å off the site, and one Se atom has moved 0.7 Å towards the defect's site. At a charge of −1, it has 5 Se at 2.64 to 3.01 Å, where Cd had 4 Se at 2.63 to 2.73 Å, and lies 0.5 Å off the site, and 2 Se atoms have moved 0.6 to 0.8 Å off their sites.", "At a charge of −1 at least one starting structure didn't settle, or rearranged the whole cell, and is left out. The 4f electrons of Er are held in the core, so any band edge, level or trapping that they would bring is left out.", "HSE06 often makes so wide a gap too narrow, by a few tenths of an eV or, in the widest, by over 2 eV, so levels may lie further from one edge or both than is given, and one just inside the true gap may be missed."]}, "run_times": {"this_property": ["Our DFT code, r²SCAN single point (24 atoms, 18 k-points): 27 s on 4 vCPUs (AMD EPYC).", "Our DFT code, r²SCAN single point (24 atoms, 54 k-points): 19 s on 16 vCPUs (AMD EPYC).", "Our DFT code, r²SCAN single point with band energies, 4 runs (24 atoms): from 15 s (45 k-points, bands at 4 k-points) to 35 s (18 k-points, bands at 58 k-points) on 16 vCPUs, summing to 1.7 min.", "Our DFT code, HSE06 single point with band energies (24 atoms, 18 k-points, bands at 3 k-points): 6.3 min on 32 vCPUs (Intel Xeon).", "Our DFT code, r²SCAN DFPT Γ-point phonons, permittivity and Born charges with their ground state (24 atoms, 24 k-points, further k-points of its own for the field's response): 8.0 min on 16 vCPUs (Intel Xeon).", "pydefect, finite-size charge corrections, 12 runs: 2 to 3 s each on 4 vCPUs (AMD EPYC), summing to 27 s.", "Its runs, timed or not, include those on the perfect crystal, and the semilocal search for the defect's structures."]}}